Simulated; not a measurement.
{"formula": "LiTlRu2O8", "space_group": "R-3", "property": "magnetic ground state among collinear orders", "method": {"name": "r²SCAN", "program": "dft", "known_error": "On oxides and halides that come out as metals without a U in our tests, it told rightly whether a magnet has a net moment or is an antiferromagnet in 25 of 44, and gave moments to 32 of 38 that have no magnetic order. Its competing phases and elements may have used any of our builds. Put on one zero, their energies agreed within 0.13 meV per atom in nine of ten, but about one magnetic run in fifty ended in another state."}, "notes": ["The moments are spins alone, and a site's is that within a sphere whose radius is about 0.4 of its atom's shortest bond. That holds only a third to three quarters of a 4d or 5d ion's spin.", "A label such as O1 counts that element's sites, in the structure's order.", "The values with spin–orbit coupling rest on a further run, with no atom moved and the spins started along c. All the others leave it out.", "The polarisation is averaged over about 0.1 eV.", "Without a U, r²SCAN can turn an insulating oxide or halide with moments into a metal.", "The magnetic orders were compared without spin–orbit coupling, which is strong on Ru, and can change which is lowest.", "r²SCAN can give a metal moments that are too large, or that the real one lacks, and can choose the wrong order."], "caution": "Some of these results are doubtful; see the notes after them.", "values": {"magnetic_order": "ferromagnetic", "kind_of_order_is_decided_in_this_method": false, "net_moment_μB_per_formula_unit": 2.0, "magnetisation_T": 0.13, "site_moments_μB": {"Ru": 0.39, "O1": 0.08, "O2": 0.09}, "spin_polarisation_at_fermi_level_percent": 100, "whole_band_gap_of_the_insulating_spin_eV": 2.33, "with_spin_orbit": {"sizes_of_spin_moments_μB": {"Ru": 0.39}, "net_spin_moment_μB_per_formula_unit": 1.99}, "without_it_on_the_same_k_points": {"sizes_of_spin_moments_μB": {"Ru": 0.39}, "net_spin_moment_μB_per_formula_unit": 2.0}, "list_of_orders": [{"order": "parallel spins", "energy_meV_per_magnetic_atom": 0}, {"order": "spins opposed in all of the Ru–Ru pairs at 4.45 Å, all at 4.57 Å and none at 5.09 Å", "energy_meV_per_magnetic_atom": 2.0}, {"order": "spins opposed in none of the Ru–Ru pairs at 4.45 Å, none at 4.57 Å and all at 5.09 Å", "energy_meV_per_magnetic_atom": 4.4}, {"order": "spins opposed in all of the Ru–Ru pairs at 4.45 Å, all at 4.57 Å and all at 5.09 Å", "energy_meV_per_magnetic_atom": 5.1}]}, "structure": {"cell": {"a": 5.199, "c": 22.795}, "sites": [["Li", "3a", 0, 0, 0], ["Tl", "3b", 0, 0, 0.5], ["Ru", "6c", 0, 0, 0.2587], ["O", "6c", 0, 0, 0.1826], ["O", "18f", 0.0097, 0.355, 0.3867]], "relaxed_in": "r²SCAN", "starting_structure": "a calculated one from the Alexandria database"}, "ground_state": {"method": "r²SCAN", "program": "dft", "energy_above_hull_meV_per_atom": 106}, "notes_on_the_results": {"notes": ["By their coarse meshes of k-points, the list's energies can be several meV off.", "The magnetic order is undecided, since the lowest states are too close to rank with confidence. One of them has opposed spins and no net moment, and the values are for another.", "This is the lowest state found from 22 collinear starts. The list's distances and energies, per Ru, are from rougher runs with fewer k-points, on one structure close to the final one. With the two compared states relaxed and with the full k-points, the best other state (spins opposed in none of the pairs at 4.45 Å, none at 4.57 Å and all at 5.09 Å) lies 1.6 meV per Ru higher. The list leaves out further states, from +9.4 up.", "Parallel spins gain 5.0 meV per Ru on leaving the crystal's symmetry, under which the electrons share a degenerate level's orbitals equally. That comes from filling some of those orbitals rather than others, together with the distortion, and mostly from the filling if the atoms hardly move.", "A distortion to a lower symmetry strains the crystal by up to 2.1% and shifts atoms by up to 0.05 Å, which is averaged out in the structure that is given.", "It is a half-metal, with its gap in the minority spin."]}}